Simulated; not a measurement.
{"material": "amorphous La₇₃Sr₂₇ oxide", "family": "amorphous high-κ oxides", "design": {"base": "La", "second": "Sr", "second_percent": 27, "third": null, "third_percent": 0, "fourth": null, "fourth_percent": 0, "nitrogen": 0}, "nominal_atomic_percent": {"La": 30.87, "O": 57.72, "Sr": 11.42}, "method": "One cell of this glass, which learned potentials quenched from the melt and DFT then relaxed. One cell's values scatter about the glass's. Springs kept the hot anions from pairing. So fast a quench leaves more disorder than a real glass has, and the composition may really crystallise or unmix. VASP then calculated the cells in r²SCAN+rVV10 at one k-point, without spin. A cell counts as relaxed if no force is over 0.15 eV/Å. A learned potential proposes how the ions follow a strain or a field, and directions in which it slides are pinned. That can leave one cell's modulus a fifth too high. The moduli are Voigt's averages, an upper bound. Neighbours are counted within 1.32 times the cation's usual distance to its three nearest anions, and their means are over the cations. The mean bond length averages each kind of bond's median. The formation energy is from the elements' crystals and molecules, whose runs had their own cutoff and k-meshes, with no correction. The electrons' responses are plain r²SCAN's. The spectrum is of independent electrons on a finer mesh, with the empty bands raised by HSE06's shift. Tauc's line is fitted where α is 30,000 to 200,000 per cm, and no gap is given where it ends well below the cells' lowest transitions. The index is at 633 nm, from ε∞ in a finite field, with that spectrum's dispersion.", "check_against_measurements": {"summary": "Against measurements on dense films and bulk glasses of oxides and oxynitrides, this method's mean error, and its root-mean-square error in a change, were: density 1% low and 5% (45 cases); Young's modulus 18% low and 21% (29 cases); index 1% high and 3% (34 cases); dielectric constant κ 3% low and 37% (76 cases); Tauc gap 13% low and 23% (31 cases, and 1 with no value). Over amorphous materials of all sorts, they were 1% high and 2% for 50 bond lengths, and 1% high and 13% for 53 coordination numbers. No formation energy or thermal conductivity was compared.", "properties": {"density": {"bar": "met", "least_change_taken_as_resolved": "12%"}, "Young's modulus": {"bar": "missed, with an error in a change of 21% (23% among films), against a bar of 11% and 64% for predicting no change", "least_change_taken_as_resolved": "26%"}, "refractive index": {"bar": "missed, with an error in a change of 4.1% among films, against a bar of 3.5% and 19% for predicting no change", "least_change_taken_as_resolved": "7%"}, "dielectric constant κ": {"bar": "missed, with an error in a change of 37% (45% among films), against a bar of 15% and 90% for predicting no change", "least_change_taken_as_resolved": "57%"}, "Tauc gap": {"bar": "missed, with an error in a change of 23%, against a bar of 9% and 39% for predicting no change", "least_change_taken_as_resolved": "26%"}, "mean bond length": {"bar": "missed, with an error in a change of 2.7% among films, against a bar of 2% and 22% for predicting no change", "least_change_taken_as_resolved": "4%"}, "mean coordination number": {"bar": "missed, with an error in a change of 13% (15% among films), against a bar of 10% and 69% for predicting no change", "least_change_taken_as_resolved": "17%"}}}, "known_limit": "In the comparison with measurements, five of nine films with much La or Zr had a calculated κ of 1.6 to 1.8 times the measured one, though two of LaLuO₃ had a third too little. So a rise in κ that comes from adding either may not be real.", "atoms_in_the_cell": {"La": 30, "O": 56, "Sr": 11}, "density_g_per_cm3": 5.615, "youngs_modulus_gpa": 51.542, "mean_coordination": 5.78, "mean_bond_length_angstrom": 2.445, "formation_energy_ev_per_atom": -3.433, "static_dielectric_constant": 24.151, "refractive_index": 2.007, "tauc_gap_ev": 4.773, "bulk_modulus_gpa": 55.067, "shear_modulus_gpa": 19.175, "electronic_dielectric_constant": 3.892, "hse06_gap_between_levels_at_gamma_ev": 4.354, "failures": [], "structure_from_the_learned_potential": {"cubic_cell_side_angstrom": 12.174, "positions_angstrom": {"La": [[9.214, 3.438, 7.359], [0.536, 4.214, 6.32], [8.179, 3.193, 0.451], [11.746, 6.939, 9.261], [6.531, 6.587, 6.606], [1.422, 10.127, 8.995], [7.239, 10.102, 4.295], [4.625, 4.349, 0.635], [2.124, 0.735, 11.613], [0.921, 6.726, 3.368], [11.352, 10.503, 11.458], [3.979, 5.328, 3.88], [8.741, 0.434, 9.916], [10.9, 0.698, 5.946], [9.479, 0.229, 2.18], [4.482, 8.641, 1.945], [5.592, 2.028, 9.86], [5.947, 0.313, 1.531], [2.268, 4.7, 10.024], [4.391, 3.453, 6.942], [1.372, 1.388, 8.411], [10.62, 6.425, 0.464], [10.235, 7.403, 6.106], [6.704, 3.0, 3.924], [10.29, 3.772, 3.614], [7.951, 5.396, 9.775], [4.845, 7.443, 10.051], [2.144, 1.722, 4.017], [7.421, 6.605, 2.97], [4.588, 11.09, 7.497]], "O": [[6.697, 0.578, 3.749], [8.233, 4.412, 2.638], [0.37, 11.842, 7.191], [4.206, 10.922, 1.633], [2.08, 5.904, 5.199], [8.059, 0.867, 0.251], [2.249, 2.554, 6.469], [0.292, 5.477, 11.215], [11.791, 8.273, 4.356], [9.185, 10.357, 10.506], [9.257, 0.85, 7.593], [12.113, 2.469, 4.564], [5.803, 8.345, 3.82], [0.138, 0.018, 10.165], [5.248, 8.774, 11.991], [9.658, 11.411, 4.424], [9.414, 4.92, 11.586], [5.135, 9.468, 8.986], [8.695, 2.766, 9.818], [3.575, 2.975, 9.097], [6.551, 12.035, 9.587], [4.348, 3.155, 4.527], [11.611, 5.356, 2.285], [7.176, 7.504, 10.196], [1.645, 11.812, 4.237], [8.618, 8.044, 4.506], [8.84, 2.527, 5.147], [4.584, 6.148, 7.819], [7.766, 10.616, 1.998], [11.605, 2.672, 7.74], [3.566, 5.948, 11.461], [10.609, 5.136, 5.607], [6.312, 4.065, 11.152], [1.116, 5.459, 8.193], [4.523, 1.122, 11.683], [5.487, 1.555, 7.341], [11.567, 8.188, 11.327], [3.036, 11.873, 9.204], [1.194, 2.737, 10.875], [7.169, 4.573, 7.606], [2.149, 8.255, 2.171], [11.173, 10.956, 1.51], [12.038, 8.455, 7.532], [6.096, 2.734, 1.721], [1.73, 10.37, 11.639], [2.75, 9.753, 7.068], [5.279, 6.073, 1.986], [8.946, 7.672, 1.443], [1.705, 1.273, 1.613], [8.396, 7.537, 7.461], [10.146, 5.303, 8.717], [6.24, 5.308, 4.722], [2.149, 7.926, 9.568], [10.271, 2.423, 1.626], [2.62, 4.509, 2.226], [6.647, 10.521, 6.495]], "Sr": [[7.74, 9.107, 12.105], [1.648, 10.861, 2.055], [0.633, 3.47, 1.111], [7.627, 9.49, 8.665], [4.579, 10.852, 10.976], [0.873, 10.059, 5.63], [11.065, 3.532, 10.185], [10.13, 9.259, 2.964], [7.382, 0.627, 6.186], [2.529, 7.302, 7.219], [1.784, 7.785, 11.904]]}}, "structure_relaxed_by_dft": {"cubic_cell_side_angstrom": 12.125, "positions_angstrom": {"La": [[9.142, 3.41, 7.313], [0.531, 4.21, 6.283], [8.134, 3.178, 0.41], [11.678, 6.915, 9.245], [6.459, 6.639, 6.524], [1.379, 10.102, 8.946], [7.192, 10.032, 4.273], [4.568, 4.27, 0.614], [2.143, 0.73, 11.563], [0.906, 6.718, 3.394], [11.315, 10.494, 11.46], [3.966, 5.284, 3.851], [8.75, 0.401, 9.873], [10.874, 0.712, 5.927], [9.414, 0.252, 2.226], [4.456, 8.582, 1.927], [5.627, 2.0, 9.806], [5.923, 0.3, 1.508], [2.258, 4.702, 9.987], [4.436, 3.5, 6.942], [1.39, 1.418, 8.367], [10.556, 6.378, 0.459], [10.177, 7.382, 6.106], [6.686, 2.978, 3.904], [10.255, 3.771, 3.577], [7.879, 5.395, 9.676], [4.831, 7.384, 10.028], [2.204, 1.774, 4.008], [7.377, 6.565, 2.929], [4.552, 11.064, 7.46]], "O": [[6.723, 0.562, 3.715], [8.212, 4.397, 2.59], [0.393, 11.8, 7.168], [4.197, 10.856, 1.604], [2.095, 5.891, 5.194], [8.028, 0.842, 0.236], [2.25, 2.596, 6.464], [0.257, 5.445, 11.161], [11.729, 8.253, 4.375], [9.19, 10.295, 10.447], [9.225, 0.849, 7.561], [12.065, 2.475, 4.528], [5.734, 8.28, 3.836], [0.093, 0.053, 10.138], [5.231, 8.728, 11.936], [9.617, 11.338, 4.439], [9.346, 4.913, 11.485], [5.079, 9.404, 8.937], [8.596, 2.739, 9.767], [3.622, 3.005, 9.084], [6.557, 11.918, 9.561], [4.344, 3.108, 4.515], [11.594, 5.346, 2.272], [7.156, 7.488, 10.169], [1.81, 11.777, 4.256], [8.554, 8.0, 4.499], [8.845, 2.477, 5.085], [4.56, 6.124, 7.788], [7.732, 10.536, 1.998], [11.555, 2.656, 7.688], [3.516, 5.95, 11.459], [10.581, 5.154, 5.526], [6.257, 4.085, 11.08], [1.089, 5.447, 8.167], [4.528, 1.124, 11.641], [5.487, 1.551, 7.316], [11.516, 8.179, 11.323], [3.026, 11.841, 9.176], [1.213, 2.735, 10.841], [7.083, 4.524, 7.517], [2.134, 8.25, 2.203], [11.119, 10.944, 1.563], [11.957, 8.453, 7.527], [6.063, 2.705, 1.709], [1.726, 10.344, 11.601], [2.718, 9.721, 7.03], [5.244, 6.007, 1.962], [8.911, 7.649, 1.443], [1.735, 1.259, 1.616], [8.319, 7.466, 7.459], [10.097, 5.265, 8.635], [6.226, 5.28, 4.69], [2.097, 7.885, 9.545], [10.224, 2.423, 1.583], [2.615, 4.394, 2.251], [6.608, 10.453, 6.471]], "Sr": [[7.728, 9.076, 12.042], [1.673, 10.851, 2.081], [0.623, 3.422, 1.119], [7.571, 9.462, 8.636], [4.559, 10.787, 10.926], [0.883, 10.05, 5.583], [11.01, 3.502, 10.134], [10.084, 9.22, 2.956], [7.365, 0.595, 6.157], [2.506, 7.287, 7.206], [1.764, 7.762, 11.881]]}}, "run_times": ["melt and quench on the learned potential PET-MAD-S 1.6 (with VASP's single points, to correct its pressure), 6 runs (97 to 99 atoms): 5,028 to 6,441 s each on 4 vCPUs (AMD EPYC, Intel Xeon).", "r²SCAN+rVV10 relaxation in VASP, 6 runs (97 to 99 atoms): 794 to 2,206 s each on 16 vCPUs (AMD EPYC, Intel Xeon).", "r²SCAN response to a field in VASP, 4 runs (97 atoms): 3,451 to 4,556 s each on 16 vCPUs (AMD EPYC).", "r²SCAN response to a field in VASP (again, by damped steps, as the Born charges had missed their sum rule) (97 atoms): 3,034 s on 16 vCPUs (AMD EPYC).", "r²SCAN+rVV10 force constants in VASP, 4 runs (97 atoms): 781 to 1,081 s each on 16 vCPUs (AMD EPYC).", "r²SCAN+rVV10 elastic constants in VASP, 6 runs (97 to 99 atoms): 1,449 to 4,034 s each on 16 vCPUs (AMD EPYC, Intel Xeon).", "HSE06 levels in VASP, 4 runs (97 atoms): 398 to 603 s each on 16 vCPUs (AMD EPYC, Intel Xeon).", "r²SCAN optical spectrum in VASP, 4 runs (97 atoms): 1,466 to 1,970 s each on 16 vCPUs (AMD EPYC, Intel Xeon)."]}